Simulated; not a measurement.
{"formula": "Ni5ZnS", "space_group": "P4/mmm", "property": "plasma frequency and Fermi velocity", "method": {"name": "r²SCAN", "program": "The DFT code and BoltzTraP2 26.3.1", "known_error": "In our tests on 28 metals, its plasma frequencies missed the measured ones by 13% in the median and were mostly too high, most of all in the magnets Fe and FeSn, at 1.7 and 2.6 times the measured."}, "notes": ["BoltzTraP2 interpolated the bands from 581 irreducible k-points. The sums over the Fermi surface are at 300 K, without spin–orbit coupling. The plasma frequency is Drude's, unscreened. All electrons are taken to have one mean free path λ, which isn't calculated. Correlations that make electrons heavier are left out."], "values": {"plasma_frequency_eV": 2.55, "rms_fermi_velocity_1e5_m_per_s": 3.42, "resistivity_times_mean_free_path_1e-16_ohm_m2": 28.4, "lowest_plasma_frequency_eV": 2.34, "highest_plasma_frequency_eV": 2.92, "resistivity_times_mean_free_path_along_best_axis_1e-16_ohm_m2": 22.3, "resistivity_times_mean_free_path_along_worst_axis_1e-16_ohm_m2": 32.8}, "structure": {"cell": {"a": 3.556, "c": 6.216}, "sites": [["Ni", "1a", 0, 0, 0], ["Ni", "4i", 0, 0.5, 0.2876], ["Zn", "1c", 0.5, 0.5, 0], ["S", "1b", 0, 0, 0.5]], "relaxed_in": "r²SCAN", "starting_structure": "a calculated one from the Alexandria database"}, "ground_state": {"method": "r²SCAN", "program": "dft", "energy_above_hull_meV_per_atom": 59, "magnetic_order": "none"}, "notes_on_the_results": {"notes": ["The plasma frequency is 2.34 eV in the ab plane and 2.92 along c, with a root mean square of 2.55. On their own k-mesh, these sums have 0.24 states per eV and atom at the Fermi level.", "The resistivity times λ is 32.8 × 10⁻¹⁶ Ω m² in the ab plane and 22.3 along c, with a harmonic mean of 28.4."]}, "run_times": {"this_property": ["r²SCAN single point with band energies, 4 runs (7 atoms, 576 k-points): from 16 s (bands at 105 k-points) to 24 s (bands at 320 k-points) on 4 vCPUs (AMD EPYC), summing to 85 s.", "r²SCAN single point with band energies (7 atoms, 576 k-points, bands at 581 k-points): 10 s on 16 vCPUs (AMD EPYC).", "BoltzTraP2, band interpolation and Boltzmann transport, 3 runs (7 atoms, 6 bands): from 5 s (105 irreducible k-points) to 5 s (581 irreducible k-points) on 4 vCPUs (Intel Xeon), summing to 15 s.", "Together these used 9.3 vCPU-minutes."]}}